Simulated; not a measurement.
{"formula": "Cs2NaPa3S8", "space_group": "R3m", "property": "magnetic ground state among collinear orders", "method": {"name": "r²SCAN+rVV10", "program": "dft", "known_error": "On compounds of Ce, Yb and the actinides in our tests, it told rightly whether a magnet has a net moment or is an antiferromagnet in 29 of 41, and gave moments to 30 of 43 that have no magnetic order. Its competing phases and elements may have used any of our builds. Put on one zero, their energies agreed within 0.13 meV per atom in nine of ten, but about one magnetic run in fifty ended in another state."}, "notes": ["The moments are spins alone, and a site's is that within a sphere whose radius is about 0.4 of its atom's shortest bond.", "The values with spin–orbit coupling rest on a further run, with no atom moved and the spins started along c. All the others leave it out.", "The polarisation is averaged over about 0.1 eV.", "Few compounds of Pa have been made, so a missing competing phase is likelier than usual.", "A partly filled 5f shell has several states in r²SCAN, and a calculation can end in one that is up to 0.1 eV per atom above the lowest, with another gap and another ranking of the magnetic orders.", "The moments on protactinium are the spins alone, without the orbital moment, which opposes the spin and is usually as large or larger. The real moments on protactinium, and their order, may be quite different, or they may vanish.", "r²SCAN+rVV10 can give a metal moments that are too large, or that the real one lacks, and can choose the wrong order."], "caution": "Some of these results are doubtful; see the notes after them.", "structure": {"cell": {"a": 8.126, "c": 25.367}, "sites": [["Cs", "3a", 0, 0, 0], ["Cs", "3a", 0, 0, 0.352], ["Na", "3a", 0, 0, 0.5086], ["Pa", "9b", 0.1651, 0.8349, 0.8328], ["S", "3a", 0, 0, 0.2209], ["S", "3a", 0, 0, 0.7754], ["S", "9b", 0.1569, 0.8431, 0.1104], ["S", "9b", 0.1802, 0.8198, 0.557]], "relaxed_in": "r²SCAN+rVV10", "starting_structure": "a calculated one from the Alexandria database"}, "values": {"magnetic_order": "ferromagnetic", "kind_of_order_is_decided_in_this_method": false, "net_moment_μB_per_formula_unit": 2.0, "magnetisation_T": 0.048, "site_moments_μB": {"Pa": 0.59}, "spin_polarisation_at_fermi_level_percent": 100, "whole_band_gap_of_the_insulating_spin_eV": 2.78, "with_spin_orbit": {"sizes_of_spin_moments_μB": {"Pa": 0.51}, "net_spin_moment_μB_per_formula_unit": 1.78}, "without_it_on_the_same_k_points": {"sizes_of_spin_moments_μB": {"Pa": 0.59}, "net_spin_moment_μB_per_formula_unit": 2.0}, "list_of_orders": [{"order": "spins opposed in none of the Pa–Pa pairs at 4.01 Å, 2/3 at 4.09 Å and 2/3 at 8.78 Å", "energy_meV_per_magnetic_atom": -3.3}, {"order": "spins opposed in 2/3 of the Pa–Pa pairs at 4.01 Å, none at 4.09 Å and 1/3 at 8.78 Å", "energy_meV_per_magnetic_atom": -3.2}, {"order": "parallel spins", "energy_meV_per_magnetic_atom": 0}, {"order": "spins opposed in none of the Pa–Pa pairs at 4.01 Å, none at 4.09 Å and all at 8.78 Å", "energy_meV_per_magnetic_atom": 0.0}]}, "ground_state": {"method": "r²SCAN+rVV10", "program": "dft", "energy_above_hull_meV_per_atom": 75}, "notes_on_the_results": {"notes": ["By their coarse meshes of k-points, the list's energies can be several meV off.", "The magnetic order is undecided, since an order that lay near or below parallel spins in rougher runs has no final run on this structure. The values are for the lowest that has one.", "This is the lowest state found from seven collinear starts. The list's distances and energies, per Pa, are from rougher runs with fewer k-points, on the structure to which parallel spins first relaxed. With the two compared states relaxed and with the full k-points, the best other state (spins opposed in 2/3 of the pairs at 4.01 Å, none at 4.09 Å and 1/3 at 8.78 Å) lies 10.2 meV per Pa higher. The list leaves out further states, from +0.4 up.", "Parallel spins gain 16.9 meV per Pa by a distortion that changes the crystal's symmetry, to which an opposed order led. Much of that gain may come from another filling of the f orbitals, and not from the atoms' moves.", "A distortion to a lower symmetry strains the crystal by up to 0.6% and shifts atoms by up to 0.05 Å, which is averaged out in the structure that is given.", "Another order, which lay 3.3 meV per Pa below parallel spins in the rougher runs, has no final run on this state's structure. So their lead may be smaller.", "The ground state's Fermi level lies about 0.2 eV above a gap of about 2.0 eV, with 2 electrons between them for every 14 atoms. It is a half-metal, with its gap in the minority spin. r²SCAN puts the filled 5f levels of protactinium too high and the empty ones too low, which can close a gap, and then makes its magnetic order and spin polarisation unreliable.", "Spin–orbit coupling takes the ground state's density of states at the Fermi level from 0.22 to 0.31 per eV per atom."]}}